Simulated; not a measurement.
{"series": "Two layers of BN, parallel", "what_changes": "the biaxial strain", "about": "These values are gathered from the members' own records, and the series may have further members that aren't given here. A pair of members is compared in the methods that have both. The methods disagree on it if two put it in opposite orders, each by more than any stated margin, and it's otherwise too close to tell if one is within that margin. Signs are counted likewise. A percentage is null where the mean size is within the margin. Agreement between methods doesn't show that they're right.", "quantities": [{"quantity": "the size of the change in the potential's step between the two hollow stackings, in mV", "methods_and_checks": ["Plane-wave PAW DFT in VASP, for free-standing layers with static nuclei, each in its method's own structure. Any values in HSE06 or the RPA are instead single points on the r²SCAN+rVV10 structures. Each layer's type of structure is assumed, and it may never have been made in that form. r²SCAN+rVV10's steps are 10% off measured ones in bilayers and 20% in thicker stacks, for BN and dichalcogenides. It puts MoS₂'s above those of WS₂, MoSe₂ and WSe₂, where the one study of all four puts it lowest. Barriers, binding energies and gaps weren't checked against measurements, and the one wall's width that was is 51% too large. "], "members": [{"member": "−4% strain", "r²SCAN+rVV10": 189.4, "LDA": 244.3, "HSE06-D3(BJ)": 179.3}, {"member": "−2% strain", "r²SCAN+rVV10": 208.4, "LDA": 271.2, "HSE06-D3(BJ)": 197.4}, {"member": "−1% strain", "r²SCAN+rVV10": 219.0, "LDA": 286.4, "HSE06-D3(BJ)": 207.5}, {"member": "0% strain", "r²SCAN+rVV10": 230.2, "LDA": 302.5, "HSE06-D3(BJ)": 218.3}, {"member": "+1% strain", "r²SCAN+rVV10": 242.0, "LDA": 319.2, "HSE06-D3(BJ)": 229.7}, {"member": "+2% strain", "r²SCAN+rVV10": 254.7, "LDA": 337.7, "HSE06-D3(BJ)": 242.0}, {"member": "+4% strain", "r²SCAN+rVV10": 283.2, "LDA": 378.5, "HSE06-D3(BJ)": 269.4}], "agreement": {"margin": 1.0, "all methods": {"on_each_member's_sign": {"agree": 7, "disagree": 0}, "on_each_pair's_order": {"agree": 21, "disagree": 0}}, "LDA against r²SCAN+rVV10": {"on_each_member's_sign": {"agree": 7, "disagree": 0}, "on_each_pair's_order": {"agree": 21, "disagree": 0}, "mean_difference": 73.3, "mean_absolute_difference_as_percent_of_the_mean_size": 31.5, "mean_absolute_difference_in_changes_between_members_as_percent_of_their_mean_size": 43.2}, "HSE06-D3(BJ) against r²SCAN+rVV10": {"on_each_member's_sign": {"agree": 7, "disagree": 0}, "on_each_pair's_order": {"agree": 21, "disagree": 0}, "mean_difference": -11.9, "mean_absolute_difference_as_percent_of_the_mean_size": 5.1, "mean_absolute_difference_in_changes_between_members_as_percent_of_their_mean_size": 3.9}}}, {"quantity": "the barrier to sliding out of the lower hollow, in meV per cell"}, {"quantity": "the binding energy, in meV/Å²"}, {"quantity": "the spacing in the lower hollow, in Å", "methods_and_checks": ["Plane-wave PAW DFT in VASP, for free-standing layers with static nuclei, each in its method's own structure. Any values in HSE06 or the RPA are instead single points on the r²SCAN+rVV10 structures. Each layer's type of structure is assumed, and it may never have been made in that form. r²SCAN+rVV10's steps are 10% off measured ones in bilayers and 20% in thicker stacks, for BN and dichalcogenides. It puts MoS₂'s above those of WS₂, MoSe₂ and WSe₂, where the one study of all four puts it lowest. Barriers, binding energies and gaps weren't checked against measurements, and the one wall's width that was is 51% too large. "], "members": [{"member": "−4% strain", "r²SCAN+rVV10": 3.28, "LDA": 3.223}, {"member": "−2% strain", "r²SCAN+rVV10": 3.287, "LDA": 3.225}, {"member": "−1% strain", "r²SCAN+rVV10": 3.29, "LDA": 3.224}, {"member": "0% strain", "r²SCAN+rVV10": 3.292, "LDA": 3.223}, {"member": "+1% strain", "r²SCAN+rVV10": 3.293, "LDA": 3.221}, {"member": "+2% strain", "r²SCAN+rVV10": 3.294, "LDA": 3.218}, {"member": "+4% strain", "r²SCAN+rVV10": 3.294, "LDA": 3.211}], "agreement": {"margin": 0.005, "all methods": {"on_each_member's_sign": {"agree": 7, "disagree": 0}, "on_each_pair's_order": {"agree": 0, "disagree": 3, "too_close_to_tell": 18}}, "LDA against r²SCAN+rVV10": {"on_each_member's_sign": {"agree": 7, "disagree": 0}, "on_each_pair's_order": {"agree": 0, "disagree": 3, "too_close_to_tell": 18}, "mean_difference": -0.0693, "mean_absolute_difference_as_percent_of_the_mean_size": 2.1, "mean_absolute_difference_in_changes_between_members_as_percent_of_their_mean_size": 189.8}}}, {"quantity": "the gap in the hollow that is lower in r²SCAN+rVV10, in eV", "methods_and_checks": ["Plane-wave PAW DFT in VASP, for free-standing layers with static nuclei, each in its method's own structure. Any values in HSE06 or the RPA are instead single points on the r²SCAN+rVV10 structures. Each layer's type of structure is assumed, and it may never have been made in that form. r²SCAN+rVV10's steps are 10% off measured ones in bilayers and 20% in thicker stacks, for BN and dichalcogenides. It puts MoS₂'s above those of WS₂, MoSe₂ and WSe₂, where the one study of all four puts it lowest. Barriers, binding energies and gaps weren't checked against measurements, and the one wall's width that was is 51% too large. "], "members": [{"member": "−4% strain", "r²SCAN+rVV10": 5.078, "LDA": 4.547, "HSE06": 5.61}, {"member": "−2% strain", "r²SCAN+rVV10": 5.165, "LDA": 4.44, "HSE06": 5.69}, {"member": "−1% strain", "r²SCAN+rVV10": 5.164, "LDA": 4.384, "HSE06": 5.724}, {"member": "0% strain", "r²SCAN+rVV10": 5.104, "LDA": 4.327, "HSE06": 5.753}, {"member": "+1% strain", "r²SCAN+rVV10": 5.043, "LDA": 4.268, "HSE06": 5.76}, {"member": "+2% strain", "r²SCAN+rVV10": 4.981, "LDA": 4.209, "HSE06": 5.697}, {"member": "+4% strain", "r²SCAN+rVV10": 4.853, "LDA": 4.087, "HSE06": 5.569}], "agreement": {"margin": 0.02, "all methods": {"on_each_member's_sign": {"agree": 7, "disagree": 0}, "on_each_pair's_order": {"agree": 9, "disagree": 10, "too_close_to_tell": 2}}, "LDA against r²SCAN+rVV10": {"on_each_member's_sign": {"agree": 7, "disagree": 0}, "on_each_pair's_order": {"agree": 17, "disagree": 3, "too_close_to_tell": 1}, "mean_difference": -0.732, "mean_absolute_difference_as_percent_of_the_mean_size": 14.5, "mean_absolute_difference_in_changes_between_members_as_percent_of_their_mean_size": 63.1}, "HSE06 against r²SCAN+rVV10": {"on_each_member's_sign": {"agree": 7, "disagree": 0}, "on_each_pair's_order": {"agree": 12, "disagree": 6, "too_close_to_tell": 3}, "mean_difference": 0.631, "mean_absolute_difference_as_percent_of_the_mean_size": 12.5, "mean_absolute_difference_in_changes_between_members_as_percent_of_their_mean_size": 80.7}}}, {"quantity": "a lone shear wall's width in the continuum model, in nm", "methods_and_checks": ["Plane-wave PAW DFT in VASP, for free-standing layers with static nuclei, each in its method's own structure. Any values in HSE06 or the RPA are instead single points on the r²SCAN+rVV10 structures. Each layer's type of structure is assumed, and it may never have been made in that form. r²SCAN+rVV10's steps are 10% off measured ones in bilayers and 20% in thicker stacks, for BN and dichalcogenides. It puts MoS₂'s above those of WS₂, MoSe₂ and WSe₂, where the one study of all four puts it lowest. Barriers, binding energies and gaps weren't checked against measurements, and the one wall's width that was is 51% too large. "], "members": [{"member": "−4% strain", "r²SCAN+rVV10": 7.19, "LDA": 6.92}, {"member": "−2% strain", "r²SCAN+rVV10": 7.03, "LDA": 6.74}, {"member": "−1% strain", "r²SCAN+rVV10": 6.94, "LDA": 6.64}, {"member": "0% strain", "r²SCAN+rVV10": 6.83, "LDA": 6.52}, {"member": "+1% strain", "r²SCAN+rVV10": 6.71, "LDA": 6.4}, {"member": "+2% strain", "r²SCAN+rVV10": 6.58, "LDA": 6.26}, {"member": "+4% strain", "r²SCAN+rVV10": 6.29, "LDA": 5.96}], "agreement": {"margin": 0.05, "all methods": {"on_each_member's_sign": {"agree": 7, "disagree": 0}, "on_each_pair's_order": {"agree": 21, "disagree": 0}}, "LDA against r²SCAN+rVV10": {"on_each_member's_sign": {"agree": 7, "disagree": 0}, "on_each_pair's_order": {"agree": 21, "disagree": 0}, "mean_difference": -0.304, "mean_absolute_difference_as_percent_of_the_mean_size": 4.5, "mean_absolute_difference_in_changes_between_members_as_percent_of_their_mean_size": 6.5}}}]}